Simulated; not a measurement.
{"formula": "Sc2MgZn3", "space_group": "P-3m1", "property": "surface energy and work function", "of": {"face": "(0 0 0 1)", "terminations": ["Mg, with Zn at 1.04 Å beneath it as cut", "Zn, with Sc at 0.76 Å beneath it as cut"]}, "method": {"name": "r²SCAN on a slab", "program": "dft", "known_error": "In our r²SCAN tests, work functions were 0.2 eV too low on average and up to 0.7 (37 faces of 16 crystals), and five elements' mean surface energies within 21% of measurement; compounds' are untested."}, "notes": ["The surface stress is rough: in our test on one face of a metal, it went from 0.8 to 1.9 N/m with the mesh and the thickness.", "The cut breaks 21.4 Mg–Zn (2.87 to 2.88 Å), 16.0 Sc–Mg (3.23 Å) and 10.7 Sc–Zn (2.84 Å) bonds per nm², for the two new faces together.", "The slab's two sides differ, so its energy and stress are their means, and any pair of numbers is in the order of the terminations.", "The slab is bare and stoichiometric. A learned potential (PET-OMat) chose its cut and starting positions, from which r²SCAN relaxed it, with its middle held. A reconstruction may have been missed, and no other thickness was tried."], "structure": {"cell": {"a": 4.649, "c": 5.731}, "sites": [["Sc", "2d", "1/3", "2/3", 0.3147], ["Mg", "1a", 0, 0, 0], ["Zn", "1b", 0, 0, 0.5], ["Zn", "2d", "1/3", "2/3", 0.8184]], "relaxed_in": "r²SCAN", "starting_structure": "a guess, made by putting other elements into another crystal's structure, and relaxing or resizing it with learned potentials", "slab": {"atoms": 18, "thickness_A": 17.2, "surface_cell": {"a": 4.65, "b": 4.65, "gamma": 120.0}}}, "values": {"mean_surface_energy_J_per_m2": 1.37, "work_function_eV": [3.42, 4.08], "mean_tensile_surface_stress_averaged_over_directions_N_per_m": 0.3, "outer_atoms_move_out_from_slab_middle_A": [{"Mg": -0.06}, {"Zn": -0.28}]}, "ground_state": {"method": "r²SCAN", "program": "dft", "energy_above_hull_meV_per_atom": 9, "magnetic_order": "none"}, "notes_on_the_results": {"notes": ["Another cut of this face gives 1.35 J/m²."]}, "run_times": {"this_property": ["The learned potential PET-OMat, first guess at the structure, which DFT may not use (6 atoms): 7 s on 4 vCPUs (AMD EPYC).", "The learned potential PET-OMat, screening and relaxations of candidate slabs, 3 runs (at most 112 atoms): from 29 s (1 face) to 2.8 min (14 faces) on 16 vCPUs (AMD EPYC), summing to 3.8 min.", "r²SCAN relaxation in a fixed cell, 5 runs (cell with vacuum): from 28 s (18 atoms, 64 k-points, 4 steps) to 1.7 min (48 atoms, 28 k-points, 5 steps) on 16 vCPUs (Intel Xeon), summing to 5.7 min.", "r²SCAN single point, 7 runs: from 19 s (18 atoms, 144 k-points, cell with vacuum) to 93 s (36 atoms, 84 k-points, cell with vacuum) on 16 vCPUs, summing to 6.5 min.", "r²SCAN single point, 3 runs (6 atoms): from 22 s (12×12×12 k-mesh) to 1.7 min (2,040 k-points) on 4 vCPUs (Intel Xeon), summing to 3.7 min.", "Together these used 4.5 vCPU-hours.", "These runs were for 5 cuts of its faces together."]}}